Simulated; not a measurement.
{"formula": "Na5SnP3", "space_group": "P2_1/c", "property": "electric field gradients and quadrupole couplings", "method": {"name": "r²SCAN", "program": "dft", "known_error": "In our tests on 74 crystals, 83 quadrupole couplings of various elements lay typically 10% from the measured ones, and within 25% four times in five, though small ones can be far off."}, "notes": ["The gradients are for atoms at rest. Vzz is the tensor's principal value of largest size. A coupling is the size of eQVzz/h, for the isotope's tabulated quadrupole moment Q (Stone, IAEA, INDC(NDS)-0833, 2021). A site's number counts its element's sites in the structure's order.", "Spin–orbit coupling is left out, which can move the gradients at and beside Sn. In our tests it moved some heavy elements' by next to nothing, and Bi's in Bi₂Se₃ by over half.", "The remaining notes are on the crystal's structure and ground state.", "The gap in r²SCAN is typically 20 to 30% too narrow, by our tests."], "caution": "Some of these results are doubtful; see the notes after them.", "values": {"sites": {"Na1": {"Vzz_1e21_V_per_m2": -0.49, "asymmetry": 0.58, "Vzz_axis": "at 36° to its shortest bond (to P)", "isotope": "23Na", "quadrupole_coupling_size_MHz": 1.23, "highest_NQR_line_MHz": 0.65}, "Na2": {"Vzz_1e21_V_per_m2": 0.95, "asymmetry": 0.56, "Vzz_axis": "at 86° to its shortest bond (to P)", "isotope": "23Na", "quadrupole_coupling_size_MHz": 2.39, "highest_NQR_line_MHz": 1.26}, "Na3": {"Vzz_1e21_V_per_m2": 0.42, "asymmetry": 0.94, "Vzz_axis": "at 79° to its shortest bond (to P)", "isotope": "23Na", "quadrupole_coupling_size_MHz": 1.06, "highest_NQR_line_MHz": 0.605}, "Na4": {"Vzz_1e21_V_per_m2": -0.39, "asymmetry": 0.78, "Vzz_axis": "at 24° to its shortest bond (to P)", "isotope": "23Na", "quadrupole_coupling_size_MHz": 0.97, "highest_NQR_line_MHz": 0.531}, "Na5": {"Vzz_1e21_V_per_m2": -1.11, "asymmetry": 0.51, "Vzz_axis": "towards a neighbouring P", "isotope": "23Na", "quadrupole_coupling_size_MHz": 2.8, "highest_NQR_line_MHz": 1.46}, "Sn": {"Vzz_1e21_V_per_m2": -7.26, "asymmetry": 0.77}, "P1": {"Vzz_1e21_V_per_m2": 7.97, "asymmetry": 0.13}, "P2": {"Vzz_1e21_V_per_m2": -7.76, "asymmetry": 0.47}, "P3": {"Vzz_1e21_V_per_m2": 8.3, "asymmetry": 0.03}}}, "structure": {"cell": {"a": 8.275, "b": 7.417, "c": 15.613, "beta": 121.54}, "sites": [["Na", "4e", 0.0037, 0.1611, 0.0817], ["Na", "4e", 0.092, 0.0028, 0.761], ["Na", "4e", 0.2545, 0.5202, 0.0887], ["Na", "4e", 0.3158, 0.6437, 0.7426], ["Na", "4e", 0.41, 0.0383, 0.0883], ["Sn", "4e", 0.3374, 0.1468, 0.4105], ["P", "4e", 0.0604, 0.2334, 0.9175], ["P", "4e", 0.3368, 0.703, 0.9295], ["P", "4e", 0.3597, 0.2441, 0.2633]], "relaxed_in": "r²SCAN", "starting_structure": "a measured one from the Crystallography Open Database"}, "ground_state": {"method": "r²SCAN", "program": "dft", "energy_above_hull_meV_per_atom": 0, "magnetic_order": "none"}, "notes_on_the_results": {"notes": ["Where the asymmetry is near 1, Vzz's sign and axis say little."]}, "run_times": {"this_property": ["r²SCAN single point with electric field gradients (36 atoms, 48 k-points): 17 s on 16 vCPUs (AMD EPYC)."]}}